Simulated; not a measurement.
{"formula": "YMg4Rh2", "space_group": "P4_2/mnm", "property": "relaxed structure and formation energy", "method": {"name": "r²SCAN", "program": "dft", "known_error": "On alloys and other crystals with few anions or none in our tests, it missed measured formation enthalpies by 0.05 eV per atom and volumes by 1.5% on average. Its competing phases and elements may have used any of our builds. Put on one zero, their energies agreed within 0.13 meV per atom in nine of ten, but about one magnetic run in fifty ended in another state."}, "notes": ["A learned potential took the relaxation's first steps, and DFT finished it. No distortion of lower symmetry was looked for, except any that an order of spins or orbitals brings, so the crystal may be unstable against one.", "The hull is built from a list of measured and predicted phases of these elements, in the same method. Most of those were relaxed by a learned potential and then loosely by DFT, which in a few left the potential's cell as it was.", "In our tests the cohesive energies of 22 transition metals missed by 0.4 eV per atom on average, and a compound carries its elements' errors in proportion.", "The states at the Fermi level are averaged over about 0.1 eV.", "The formation energy is relative to hcp Y (ferromagnetic in r²SCAN, unlike the real metal; the moments lower that metal by about 40 meV per Y atom), hcp Mg and fcc Rh.", "Our list of phases has no other structure of this formula, so none was compared."], "values": {"formation_energy_eV_per_atom": -0.393, "energy_above_hull_meV_per_atom": 88, "cohesive_energy_eV_per_atom": 3.51, "band_gap_eV": 0.0, "states_at_fermi_level_per_eV_per_atom": 0.52, "unenhanced_sommerfeld_coefficient_mJ_per_K2_per_mol_of_atoms": 1.22, "density_g_per_cm3": 4.74, "volume_Å3_per_atom": 19.6, "magnetic_order": "none", "dimensions_of_bonding": 3, "is_polar": false, "nearest_neighbours_Å": {"Mg–Rh": 2.67, "Y–Rh": 2.91}, "neighbours": {"Y": "6 Rh (2 at 2.91 and 4 at 3.46 Å, the nearest two 180° apart) and 12 Mg at 3.51 Å", "Mg": "3 Rh at 2.67 Å, 6 Mg (1 at 2.77, 1 at 2.94 and 4 at 3.03 Å) and 3 Y at 3.51 Å", "Rh": "6 Mg at 2.67 Å and 3 Y (1 at 2.91 and 2 at 3.46 Å)"}, "lowest_mixture_of_other_formulas": [{"formula": "YMgRh", "space_group": "Pnma", "share_of_atoms": 0.429, "formation_energy_eV_per_atom": -0.664, "structure_is_by_analogy": true}, {"formula": "Mg2Rh", "space_group": "I4/mmm", "share_of_atoms": 0.329, "formation_energy_eV_per_atom": -0.429, "structure_is_from": "the Materials Project"}, {"formula": "Mg44Rh7", "space_group": "F-43m", "share_of_atoms": 0.243, "formation_energy_eV_per_atom": -0.228, "structure_is_from": "the Materials Project"}], "energy_above_that_mixture_meV_per_atom": 88}, "structure": {"cell": {"a": 7.885, "c": 4.414}, "sites": [["Y", "2a", 0, 0, 0], ["Mg", "8i", 0.1654, 0.5863, 0], ["Rh", "4f", 0.2609, 0.2609, 0]], "relaxed_in": "r²SCAN", "before_relaxation": {"source": "a calculated one from the Alexandria database", "space_group": "P4_2/mnm", "cell": {"a": 7.947, "c": 4.411}, "sites": [["Y", "2a", 0, 0, 0], ["Mg", "8i", 0.1649, 0.587, 0], ["Rh", "4f", 0.2644, 0.2644, 0]]}}, "notes_on_the_results": {"notes": ["No lower state came from starting with parallel or opposed spins."]}, "run_times": {"relaxation_and_ground_state": ["The learned potential PET-MAD, first guess at the structure, which DFT may not use (14 atoms): 10 s on 4 vCPUs (Intel Xeon).", "r²SCAN single point, 6 runs (14 atoms): from 11 s (128 k-points, light settings) to 23 s (128 k-points, spin-polarised, light settings) on 4 vCPUs (Intel Xeon), summing to 1.9 min.", "r²SCAN single point, 5 runs (spin-polarised, light settings): from 8 s (14 atoms, 128 k-points) to 27 s (28 atoms, 4×4×4 k-mesh) on 16 vCPUs (AMD EPYC), summing to 86 s.", "r²SCAN relaxation (14 atoms, 160 k-points, 6 steps): 12 s on 16 vCPUs (AMD EPYC).", "r²SCAN single point with band energies (14 atoms, 160 k-points, bands at 90 k-points): 11 s on 16 vCPUs (AMD EPYC).", "Together these used 37 vCPU-minutes."]}}